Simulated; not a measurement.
{"formula": "SrCaSi2P4", "space_group": "I-4", "property": "elastic stiffness", "method": {"name": "r²SCAN, from the stresses under strains of about 1% with the atoms relaxed, at 0 K", "program": "dft", "known_error": "In our tests of r²SCAN on semiconductors and insulators without moments, the bulk modulus was typically 6% from the measured one (167 crystals), and the shear modulus 4%, mostly too high (57)."}, "notes": ["The constants are the independent ones, in Voigt's notation, with x along a and y in the plane of a and b.", "The remaining notes are on the crystal's structure and ground state.", "The gap in r²SCAN is typically 20 to 30% too narrow, by our tests."], "values": {"bulk_modulus_GPa": null, "shear_modulus_GPa": null, "young_modulus_GPa": null, "poisson_ratio": null, "elastically_stable": false, "elastic_constants_GPa": {"C11": 144, "C12": 57.5, "C13": 40.5, "C33": 55.4, "C44": 29.8, "C66": 1.6, "C16": -11.3}, "density_g_per_cm3": 2.86}, "structure": {"cell": {"a": 6.72, "c": 7.911}, "sites": [["Sr", "2a", 0, 0, 0], ["Ca", "2c", 0, 0.5, 0.25], ["Si", "2b", 0, 0, 0.5], ["Si", "2d", 0, 0.5, 0.75], ["P", "8g", 0.1649, 0.2437, 0.6318]], "relaxed_in": "r²SCAN", "starting_structure": "a calculated one from the Open Quantum Materials Database"}, "ground_state": {"method": "r²SCAN", "program": "dft", "energy_above_hull_meV_per_atom": 32, "magnetic_order": "none"}, "notes_on_the_results": {"notes": ["The crystal is mechanically unstable, and has no moduli: a strain in the proportions ε₁ = 0.1, ε₂ = −0.1, ε₆ = 1 lowers its energy. That strain's stiffness is so near zero that a small error could reverse this."]}, "run_times": {"this_property": ["r²SCAN relaxation in a fixed cell for the elastic constants, 4 runs (8 atoms, 108 k-points): from 12 s (5 steps) to 16 s (6 steps) on 16 vCPUs (AMD EPYC), summing to 54 s.", "r²SCAN relaxation in a fixed cell for the elastic constants (8 atoms, 108 k-points, 1 step): 8 s on 4 vCPUs (AMD EPYC).", "Together these used 15 vCPU-minutes."]}}